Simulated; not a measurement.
{"formula": "Y6Ge3AsS2", "space_group": "C2/m", "property": "plasma frequency and Fermi velocity", "method": {"name": "r²SCAN", "program": "The DFT code and BoltzTraP2 26.3.1", "known_error": "In our tests on 28 metals, its plasma frequencies missed the measured ones by 13% in the median and were mostly too high, most of all in the magnets Fe and FeSn, at 1.7 and 2.6 times the measured."}, "notes": ["BoltzTraP2 interpolated the bands from 1453 irreducible k-points. The sums over the Fermi surface are at 300 K, without spin–orbit coupling. The plasma frequency is Drude's, unscreened. All electrons are taken to have one mean free path λ, which isn't calculated. Correlations that make electrons heavier are left out."], "structure": {"cell": {"a": 17.888, "b": 4.067, "c": 8.205, "beta": 104.94}, "sites": [["Y", "4i", 0.1669, 0, 0.5822], ["Y", "4i", 0.1671, 0, 0.0841], ["Y", "4i", 0.4988, 0, 0.2502], ["Ge", "2a", 0, 0, 0], ["Ge", "4i", 0.3328, 0, 0.6687], ["As", "2c", 0, 0, 0.5], ["S", "4i", 0.3319, 0, 0.1643]], "relaxed_in": "r²SCAN", "starting_structure": "a calculated one from the Alexandria database"}, "values": {"plasma_frequency_eV": 2.48, "rms_fermi_velocity_1e5_m_per_s": 3.88, "resistivity_times_mean_free_path_1e-16_ohm_m2": 33.7, "lowest_plasma_frequency_eV": 1.92, "highest_plasma_frequency_eV": 2.78, "resistivity_times_mean_free_path_along_best_axis_1e-16_ohm_m2": 28.8, "resistivity_times_mean_free_path_along_worst_axis_1e-16_ohm_m2": 46.6}, "ground_state": {"method": "r²SCAN", "program": "dft", "energy_above_hull_meV_per_atom": 55, "magnetic_order": "none"}, "notes_on_the_results": {"notes": ["The plasma frequency is 2.78 eV along b, 2.66 at 31° from [101] and 1.92 at 10° from [10−1], with a root mean square of 2.48. On their own k-mesh, these sums have 0.38 states per eV and atom at the Fermi level.", "The resistivity times λ is 28.8 × 10⁻¹⁶ Ω m² along b, 30.4 at 31° from [101] and 46.6 at 10° from [10−1], with a harmonic mean of 33.7."]}, "run_times": {"this_property": ["r²SCAN single point with band energies, 7 runs (12 atoms, 160 k-points): from 13 s (bands at 85 k-points) to 56 s (bands at 1,453 k-points) on 16 vCPUs (AMD EPYC), summing to 3.1 min.", "BoltzTraP2, band interpolation and Boltzmann transport, 4 runs (12 atoms, 6 bands): from 3 s (85 irreducible k-points) to 10 s (1,453 irreducible k-points) on 4 vCPUs (AMD EPYC), summing to 22 s.", "Together these used 52 vCPU-minutes."]}}